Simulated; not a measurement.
{"formula": "Sc2ZrRu3", "space_group": "P-3m1", "property": "plasma frequency and Fermi velocity", "method": {"name": "r²SCAN", "program": "The DFT code and BoltzTraP2 26.3.1", "known_error": "In our tests on 28 metals, its plasma frequencies missed the measured ones by 13% in the median and were mostly too high, most of all in the magnets Fe and FeSn, at 1.7 and 2.6 times the measured."}, "notes": ["BoltzTraP2 interpolated the bands from 6341 irreducible k-points. The sums over the Fermi surface are at 300 K, without spin–orbit coupling. The plasma frequency is Drude's, unscreened. All electrons are taken to have one mean free path λ, which isn't calculated. Correlations that make electrons heavier are left out."], "structure": {"cell": {"a": 4.548, "c": 11.112}, "sites": [["Sc", "1a", 0, 0, 0], ["Sc", "1b", 0, 0, 0.5], ["Sc", "2d", "1/3", "2/3", 0.1624], ["Zr", "2d", "1/3", "2/3", 0.6689], ["Ru", "2c", 0, 0, 0.2514], ["Ru", "2d", "1/3", "2/3", 0.4166], ["Ru", "2d", "1/3", "2/3", 0.9149]], "relaxed_in": "r²SCAN", "starting_structure": "a calculated one from the Alexandria database"}, "values": {"plasma_frequency_eV": 5.58, "rms_fermi_velocity_1e5_m_per_s": 6.22, "resistivity_times_mean_free_path_1e-16_ohm_m2": 10.5, "lowest_plasma_frequency_eV": 5.5, "highest_plasma_frequency_eV": 5.73, "resistivity_times_mean_free_path_along_best_axis_1e-16_ohm_m2": 10.5, "resistivity_times_mean_free_path_along_worst_axis_1e-16_ohm_m2": 10.6}, "ground_state": {"method": "r²SCAN", "program": "dft", "energy_above_hull_meV_per_atom": 1, "magnetic_order": "none"}, "notes_on_the_results": {"notes": ["The plasma frequency is 5.50 eV in the ab plane and 5.73 along c, with a root mean square of 5.58. On their own k-mesh, these sums have 0.51 states per eV and atom at the Fermi level.", "The resistivity times λ is 10.6 × 10⁻¹⁶ Ω m² in the ab plane and 10.5 along c, with a harmonic mean of 10.5."]}, "run_times": {"this_property": ["r²SCAN single point with band energies (12 atoms, 243 k-points, bands at 54 k-points): 20 s on 4 vCPUs (Intel Xeon).", "r²SCAN single point with band energies, 16 runs (12 atoms, 243 k-points): from 10 s (bands at 119 k-points) to 57 s (bands at 1,057 k-points) on 16 vCPUs, summing to 9.8 min.", "BoltzTraP2, band interpolation and Boltzmann transport, 5 runs (12 atoms, 7 bands): from 5 s (54 irreducible k-points) to 37 s (2,234 irreducible k-points) on 4 vCPUs (AMD EPYC), summing to 64 s.", "BoltzTraP2, band interpolation and Boltzmann transport (12 atoms, 7 bands, 6,341 irreducible k-points): 2.9 min on 32 vCPUs (AMD EPYC).", "Together these used 4.3 vCPU-hours."]}}